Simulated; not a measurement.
{"formula": "Ag6Zn3F14", "space_group": "P3", "property": "a calculation that gave no result", "of": {"calculation": "a fit to the energies of spin orders", "settings": {"transition": "Curie"}}, "method": {"name": "a fit to the energies of spin orders, for the crystal as relaxed in r²SCAN", "program": "The DFT code for the ground state"}, "notes": ["The remaining notes are on the crystal's structure and ground state.", "r²SCAN can choose the wrong magnetic order, or give one to a crystal that really has none."], "caution": "The crystal's structure or ground state is in some doubt; see the notes after the results.", "structure": {"cell": {"a": 8.191, "c": 5.276}, "sites": [["Ag", "3d", 0.028, 0.4634, 0], ["Ag", "3d", 0.3033, 0.2124, 0.4472], ["Zn", "1a", 0, 0, 0.9923], ["Zn", "1b", "1/3", "2/3", 0.543], ["Zn", "1c", "2/3", "1/3", 0.7037], ["F", "1a", 0, 0, 0.6382], ["F", "1b", "1/3", "2/3", 0.1806], ["F", "3d", 0.0836, 0.2327, 0.1765], ["F", "3d", 0.1838, 0.7577, 0.6972], ["F", "3d", 0.4378, 0.2513, 0.9289], ["F", "3d", 0.5152, 0.1071, 0.4732]], "relaxed_in": "r²SCAN", "starting_structure": "a calculated one from the Alexandria database"}, "ground_state": {"method": "r²SCAN", "program": "dft", "energy_above_hull_meV_per_atom": 74, "magnetic_order": "ferrimagnetic", "kind_of_order_is_decided_in_this_method": false}, "notes_on_the_results": {"notes": ["The calculation in r²SCAN gave no ordering temperature. The couplings were to be fitted to the energies of collinear orders. 12 runs were made, in cells of up to 46 atoms, of which 7 are left out, for moments that changed their sizes or directions. The k-meshes have 36 to 72 points. That leaves too few to fix the couplings, so there are no values. Spins that turn over or change size with their order don't follow a Heisenberg model.", "The remaining notes are on the crystal's structure and ground state.", "The magnetic order is undecided, since the lowest states are too close to rank with confidence.", "In r²SCAN, a gap as narrow as this crystal's is often half the real one, or less."]}, "run_times": {"this_calculation": ["r²SCAN single point, 12 runs (spin-polarised): from 13 s (23 atoms, 72 k-points) to 46 s (46 atoms, 36 k-points) on 16 vCPUs, summing to 5.7 min."]}}